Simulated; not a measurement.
{"formula": "TaN", "space_group": "P-62m", "property": "dilute substitutional solute", "of": {"solute": "Mn"}, "method": {"name": "r²SCAN supercell, relaxed in a fixed cell and corrected for its strain", "program": "dft", "known_error": "In pure non-magnetic metals, plain r²SCAN missed 22 measured heats of solution by 0.13 eV on average and up to 0.5, 32 changes of volume by 0.6 Å³ and up to 3.8, with transition metals' the worst, and 18 bindings with a vacancy by 0.07 eV and up to 0.2, and all three heats at saturation were 0.3 to 0.7 eV too high; no compound was checked."}, "notes": ["One atom of Mn took the place of one of Ta or N in a supercell of 72 atoms that repeats every 10.2 Å, and the atoms were relaxed in the fixed cell. Each of three unlike sites was calculated.", "No site between the atoms was calculated. Each relaxation kept its starting symmetry, so a lower form with less would have been missed. Zero-point motion and the entropy of vibrations are left out.", "An element's sites are numbered in the order in which the structure lists them.", "The values leave out spin–orbit coupling."], "structure": {"cell": {"a": 5.201, "c": 2.908}, "sites": [["Ta", "1a", 0, 0, 0], ["Ta", "2d", "1/3", "2/3", 0.5], ["N", "3f", 0.3923, 0, 0]], "relaxed_in": "r²SCAN", "starting_structure": "a measured one from the Crystallography Open Database"}, "values": {"replaces": "Ta", "site": ["Ta", "1a", 0, 0, 0], "heat_of_solution_from_its_element_eV": 0.15, "chemical_potential_of_the_replaced_atom_for_that_heat_from_its_element_eV": -1.69, "heat_of_solution_at_saturation_eV": 0.44, "change_of_volume_Å3_per_solute_atom": -1.5, "solute_moment_μB": 3.3}, "ground_state": {"method": "r²SCAN", "program": "dft", "energy_above_hull_meV_per_atom": 0, "magnetic_order": "none"}, "notes_on_the_results": {"notes": ["Its heat of solution on Ta1 is 0.15 eV, counted from antiferromagnetic δ-Mn (space group Im-3m, lower in r²SCAN than its usual form). That is for the growth of the host that favours the solute most, with a chemical potential, counted from the element at 0 K, of −1.69 eV for Ta, in equilibrium with N₂ gas at 1000 K and 1 bar. It would be 0.38 eV on Ta2 and 6.30 eV on N, in the growth that favours each. At saturation the heat on Ta1 is 0.44 eV, with chemical potentials, counted from the elements at 0 K, of −0.29 eV for Mn and −1.69 eV for Ta, in equilibrium with N₂ gas at 1000 K and 1 bar and solid Mn₃N₂ from the Materials Project. The higher that is, the less dissolves.", "Relaxing moves the nearest atoms: 3 N by under 0.01 Å on average. By the cell's stress and the host's bulk modulus, each atom of Mn would shrink the crystal by 1.5 Å³, or 13% of a mean atom's volume. The Mn has a moment of 3.29 μB. A real solute's may fluctuate or be screened, which this calculation can't show, and its size and heat depend on it."]}, "run_times": {"this_property": ["Choice of a supercell: 3 s on 16 vCPUs (Intel Xeon).", "r²SCAN single point, 3 runs (6 atoms, 2,592 k-points): 24 to 29 s each on 4 vCPUs (AMD EPYC), summing to 80 s.", "r²SCAN single point, 6 runs (72 atoms): from 68 s (3×3×3 k-mesh, spin-polarised) to 6.1 min (6×6×6 k-mesh, spin-polarised) on 16 vCPUs, summing to 20 min.", "r²SCAN relaxation in a fixed cell, 8 runs (72 atoms, 3×3×3 k-mesh): from 43 s (4 steps) to 2.5 min (spin-polarised, 7 steps) on 16 vCPUs (AMD EPYC), summing to 12 min.", "Together these used 8.7 vCPU-hours.", "Its runs, timed or not, include those on the perfect crystal, but not any shared ones behind its elements' energies and its competing phases."]}}